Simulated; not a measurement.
{"formula": "SiP2O7", "space_group": "Pa-3", "property": "the electronic and static permittivities, Born charges and optical vibrations at Γ", "method": {"name": "the dielectric response, starting from the crystal as relaxed in RPBE", "program": "our DFT code", "run_in": "RPBE", "as_run": ["Our DFT code calculated the response to a field and the vibrations at Γ by perturbation theory in RPBE, for the relaxed crystal."], "by_quantity": ["birefringence: RPBE, of the electrons alone, at long wavelengths; in size", "refractive index: RPBE, of the electrons alone, at long wavelengths"], "in_general": "Perturbation theory gives the electronic permittivity and, except in most magnets, the Born charges. Where it can't take the ground state's functional, another stands in. Harmonic vibrations give the ions' part. Against measurements, r²SCAN's electronic permittivity was typically 5% off (HSE06's 2%), at worst 31% high or 66% low, and the top frequency 3%. Across 120 crystals, r²SCAN's static permittivity was typically 4% off below 20, and 21% above. Our DFT code gives the electrons' response and force constants. A repeat uses VASP. Our own scripts take slopes where runs give only forces or Berry phases, impose symmetry and sum rules, find the modes, and apply Gonze and Lee's formulas.", "caveats": ["This is the small average cell, with straight P–O–P links. The real cubic crystal has a cell 27 times as large, in which most are bent."]}, "notes": ["Our DFT code calculated the response to a field and the vibrations at Γ by perturbation theory in RPBE, for the relaxed crystal."], "structure": {"cell": {"a": 7.795}, "sites": [["Si", "4a", 0, 0, 0], ["P", "8c", 0.3811, 0.3811, 0.3811], ["O", "4b", 0.5, 0.5, 0.5], ["O", "24d", 0.0609, 0.6955, 0.3987]], "relaxed_in": "RPBE", "starting_structure": "a calculated one from the Materials Project"}, "values": {"electronic_permittivity": 2.7, "static_permittivity": 7.4, "refractive_index": 1.643, "birefringence": 0, "lowest_optical_vibration_at_Γ_in_cm⁻¹": 88, "highest_vibration_at_Γ_without_the_longitudinal_shift_in_cm⁻¹": 1285, "highest_vibration_at_Γ_with_the_longitudinal_shift_in_cm⁻¹": 1285}, "notes_on_the_results": {"notes": ["Electronic permittivity ε∞, with the ions held: 2.70. Well below the gap and above the vibrations, the mean gives a refractive index of 1.643.", "Born charges in e, as means over directions: Si +4.70, P +3.90, O1 −1.94 (principal values −4.10, −0.87 and −0.87), O2 −1.76 (principal values −3.17, −1.07 and −1.03).", "Static permittivity, with the ions free and the cell held: 7.44. Of the 4.74 that the ions add to the mean, 2.82 comes from the vibration at 402 cm⁻¹ (kinetic energy 52% O and 41% Si), 0.59 from that at 411 cm⁻¹ (69% O, 17% Si and 14% P) and 0.39 from that at 1126 cm⁻¹ (71% O and 28% P). The lowest vibration that adds 0.1 or more is at 126 cm⁻¹ (92% O), and adds 0.15. The polar vibrations' mean frequency, weighted by what each adds and taken over inverse squares, is 374 cm⁻¹. That leaves out those under 126 cm⁻¹, which together add only 0.08.", "Optical vibrations at Γ, without the longitudinal shift, run from 88 to 1285 cm⁻¹, and number 117. The lowest one's kinetic energy is 86% O, and the highest one's 69% O and 31% P. With the field that a long polar wave brings, the polar vibrations reach 1271 cm⁻¹ at most, so the highest frequency is still the 1285 of one that isn't polar."]}, "run_times": {"this_calculation": ["Our DFT code, RPBE DFPT Γ-point phonons, permittivity and Born charges with their ground state (40 atoms, 3×3×3 k-mesh, 3×3×3 k-mesh for the density and further k-points of its own for the field's response): 41 s on 16 vCPUs (AMD EPYC)."]}}